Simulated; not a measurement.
{"title": "Dissociative adsorption, on bare Ir(111): InMe₃ dissociates at its bond to Me", "sort": "dissociative adsorption", "process": "Steps of this sort occur in chemical vapour and atomic layer deposition. These molecules and this surface are one of many combinations that were calculated for comparison, and need not be a working process.", "equation": "InMe₃ → InMe₂* + Me*", "notation": "A star marks what is bound to the surface. Me is methyl.", "surface": "bare Ir(111)", "molecules": ["InMe₃, trimethylindium (TMIn)"], "series": [{"series": "on several surfaces: InMe₃ dissociates at its bond to Me", "what_changes": "the surface", "here": "bare Ir(111)"}, {"series": "on bare Ir(111): MMe₃ dissociates at its bond to Me", "what_changes": "the central atom M", "here": "In"}], "method": {"slab": "The slab was cut from the bulk crystal, with 4 atomic layers. The lowest 2 are held at the bulk's places. The cell has r²SCAN+rVV10's own lattice constants. For this record DFT relaxed all but the 32 held atoms of the slab's 64 (Ir₆₄), in a periodic cell of 10.84 by 10.84 Å at 120° (1.02 nm²) that is 25 Å high.", "dft": "Plane-wave PAW DFT in our DFT code, with a cutoff of 570 eV (around which the plane waves fade out), a 3×3 mesh of k-points shifted from Γ by 0.5 and 0.5 of a step, Gaussian smearing of 0.2 eV and a dipole correction. Each gas is one molecule in a box, at the same cutoff. Structures were converged on r²SCAN+rVV10's own forces, to 0.03 eV/Å unless a doubt says otherwise, by our optimiser, in which a learned potential only chooses the next point. Each energy is then a single point with a search for lower electronic states, magnetic ones included. The values in rev-vdW-DF2 and RPBE are such single points on r²SCAN+rVV10's structures, and not those methods' own minima or saddles. RPBE has no dispersion term, so can put a state that dispersion binds, as it does a large adsorbed molecule, far too high.", "search": "Paths were searched with the potential PET-MAD (PET-MAD-S 1.6, learned from r²SCAN without spin), with D3(BJ) added. From 4 choices of reacting atoms it relaxed 213 poses with the bonds half made, tried to climb from 25 of them to saddles, and drove the bonds from 20 other starts, and found 27 paths, repeats included. The choices were of these sorts: over one Ir atom; with the molecule's In brought to an Ir atom bonded to nine Ir, and its C to an Ir atom bonded to nine Ir. A second learned potential made 82 further searches for saddles and relaxed 200 poses of the adsorbed gas. The path that is given began as the second potential's proposal. One of the lowest paths was then tried in DFT. A lower path, or another reaction altogether, may exist. Any barrier between the gas and the path's start wasn't searched for in DFT.", "zero_point_terms": "They are harmonic, from the vibrations of 14 atoms at and around the reacting bonds, with all the others held. Each is for r²SCAN+rVV10's own states, and needn't suit a method whose value is between others."}, "known_errors": ["This sort of step missed our check against measurements. Against 10 barriers from the gas to the dissociation of H₂, CH₄ and NH₃ on elemental metals, derived from experiments, r²SCAN+rVV10 was off by 0.34 eV on average (55% of their mean size), and too low in 9. Of 24 differences over 0.3 eV between those cases, r²SCAN+rVV10 had the right sign in 24, and was off by 0.26 eV (35%) on average. Most of the references are for a rigid face, where ours relaxes. That of H₂ on Ru is on the way in from the gas, where ours is a later saddle. No precursor was checked.", "In 97 random steps of this kind, searched with one potential, a second search with twice the tries found a path more than 0.1 eV lower, or one with no barrier, in 16, where barriers averaged 0.9 eV. Three slower ones hadn't ended, and neither search can find a mechanism that wasn't among its routes.", "On our structures, mostly of non-metals, VASP's single points repeated 133 of r²SCAN+rVV10's barriers to 0.008 eV on average (1% of their mean size), and 159 reaction energies to 0.012 eV (1%). A finer k-mesh moved such values by under 0.01 eV on average (under 1%), and by 0.17 eV at most.", "Energies are electronic ones, extrapolated to no smearing, with no zero-point, thermal or entropy terms and no spin–orbit coupling. They hold for this slab and coverage, and the slab's size wasn't varied for this case."], "reacting_bonds": {"site_and_mechanism": "over one Ir atom (as the search began, since a pair that it drew together doesn't meet on the path)", "bonds_to_break": ["In65–C66"], "pairs_that_the_search_drew_together": ["In65–Ir52", "C66–Ir52"]}, "outcome": "No barrier was found along this path. DFT followed it downhill to the reacted state. It starts 0.64 eV below the reactants apart, with the gas's nearest atom 3.5 Å from one of the surface's.", "values": [{"quantity": "barrier from the path's start to its end", "definition": "No saddle was found, in r²SCAN+rVV10. The other methods didn't test that.", "eV": {"r²SCAN+rVV10": 0.0}}, {"quantity": "reaction energy", "definition": "The energy of the path's end less that of the reactants apart. It's negative where the step releases energy. The product is the minimum in which this path ends, and may not be the lowest.", "eV": {"r²SCAN+rVV10": -2.81, "rev-vdW-DF2": -2.42, "RPBE": -1.07}, "agreement": "The slab's 2 methods with dispersion agree on the sign, and span 0.39 eV, or 14% of r²SCAN+rVV10's value. RPBE, without dispersion, has the same sign as r²SCAN+rVV10.", "zero_point_term_to_add_eV": {"r²SCAN+rVV10": 0.05}}], "notes": ["A separate search over sites and conformers found no product of this equation alone that lies more than 0.05 eV below this path's."], "states": {"about": "All of these are r²SCAN+rVV10's, unless a key names another method. An atom's number is its place in the cell, and a bonded neighbour is any atom within about 1.3 times the sum of the covalent radii, which at a saddle can be a mere contact. Energies count from the surface before the step, with any arriving gas far away. Where a molecule has no bound empty level, its LUMO is a state of its box. A d band's centre is taken from 10 eV below the Fermi level to 5 eV above. The dipole is the whole cell's, and is positive where its positive end is on top.", "in_order": [{"state": "the surface before the step", "is": "a minimum", "bonded_neighbours_Å": {"Ir52": "9 Ir at 2.68 to 2.71"}, "bader_charges_e": {"Ir52": -0.07}, "work_function_eV": 5.63, "d_band_centres_from_the_fermi_level_eV": {"Ir52": -2.39}, "dipole_e_Å": 0.01}, {"state": "the arriving gas", "is": "a molecule of InC₃H₉", "lengths_Å": {"In65–C66": 2.17}, "bonded_neighbours_Å": {"In65": "C66 2.17, C70 2.17, C74 2.17", "C66": "H69 1.09, H68 1.09, H67 1.09, In65 2.17"}, "bader_charges_e": {"In65": 1.23, "C66": -0.38}, "homo_lumo_gap_eV": {"r²SCAN+rVV10": 4.75}}, {"state": "the path's start", "is": "no minimum, but the point from which DFT's free relaxation began, as the potential's search placed it", "energy_eV": -0.64, "lengths_Å": {"In65–C66": 2.18, "In65–Ir52": 4.01, "C66–Ir52": 3.92}}, {"state": "the path's end", "is": "a minimum", "energy_eV": -2.81, "lengths_Å": {"In65–C66": 3.27, "In65–Ir52": 3.8, "C66–Ir52": 2.11}, "bonded_neighbours_Å": {"Ir52": "C66 2.11, 9 Ir at 2.71 to 2.78", "In65": "C70 2.18, C74 2.18, Ir53 2.81, Ir49 2.83, Ir54 2.90", "C66": "H69 1.09, H68 1.09, H67 1.09, Ir52 2.11"}, "bader_charges_e": {"Ir52": 0.09, "In65": 1.1, "C66": -0.17, "sum over the atoms from the gas": 0.31}, "work_function_eV": 4.98, "dipole_e_Å": 0.38, "other_bonds_since_the_reactants": "Ir49–In65, Ir53–In65 and Ir54–In65 formed"}]}, "structures": {"about": "Positions in Å of the reacting groups and the atoms that hold them, with the vacuum along +z. The slab is periodic in its plane, so two bonded atoms may be printed a cell apart. The minima and saddles are r²SCAN+rVV10's.", "the path's start": "Ir49 0.00 6.26 12.58; Ir52 1.36 3.91 12.59; Ir53 2.71 6.26 12.58; Ir54 1.36 8.61 12.57; In65 1.12 5.01 16.44; C66 1.86 2.96 16.35; H67 1.99 2.64 17.39; H68 2.83 2.90 15.86; H69 1.16 2.28 15.87; C70 -1.02 5.45 16.41; H71 -1.60 4.64 15.98; H72 -1.23 6.38 15.89; H73 -1.32 5.58 17.46; C74 2.43 6.53 17.27; H75 2.20 6.58 18.34; H76 3.49 6.28 17.17; H77 2.25 7.52 16.85", "the path's end": "Ir49 -0.02 6.26 12.58; Ir52 1.36 3.88 12.71; Ir53 2.73 6.26 12.58; Ir54 1.36 8.64 12.59; In65 1.38 6.95 14.95; C66 1.36 3.68 14.81; H67 0.53 4.26 15.24; H68 2.31 4.03 15.22; H69 1.22 2.64 15.10; C70 -0.49 7.12 16.06; H71 -1.20 6.36 15.72; H72 -0.91 8.10 15.85; H73 -0.29 7.01 17.12; C74 3.26 6.86 16.05; H75 3.04 6.62 17.10; H76 3.93 6.11 15.62; H77 3.73 7.84 15.97"}, "run_times": ["search for the step's paths with the learned potential PET-MAD and D3(BJ) (77 atoms): 1,720 s on 16 vCPUs (AMD EPYC).", "first guesses at the step's saddles with the learned potential PET-MAD and D3(BJ) (77 atoms): 238 s on 16 vCPUs (Intel Xeon).", "searches for saddles and their ends with a learned potential, and not DFT, 2 runs (77 atoms): 6 to 20 s each on one shared H100.", "relaxations with a learned potential, and not DFT, 2 runs (77 atoms): 37 to 42 s each on one shared H100.", "checks of the proposed structures with the learned potential PET-MAD and D3(BJ), 2 runs (77 atoms): 20 to 86 s each on 8 vCPUs (AMD EPYC).", "r²SCAN+rVV10 relaxation in our DFT code, with the learned potential PET-MAD choosing the steps, 7 runs (64 to 77 atoms): 95 to 1,572 s each on 16 vCPUs (AMD EPYC, AMD EPYC 9755, Intel Xeon, Intel Xeon 6975P-C).", "r²SCAN+rVV10 single point in our DFT code, with a search for lower electronic states, 9 runs (64 to 77 atoms): 545 to 1,665 s each on 16 vCPUs (AMD EPYC, Intel Xeon).", "r²SCAN+rVV10 relaxation of a molecule in our DFT code, with the learned potential PET-MAD choosing the steps (13 atoms): 39 s on 8 vCPUs (AMD EPYC 9755).", "r²SCAN+rVV10 single point of a molecule in our DFT code, with a search for lower electronic states (13 atoms): 86 s on 8 vCPUs (Intel Xeon).", "r²SCAN+rVV10 search for saddles and their ends in our DFT code, with the learned potential PET-MAD choosing the steps (77 atoms): 1,876 s on 16 vCPUs (AMD EPYC 9755).", "search for the lowest product with the learned potential PET-MAD and D3(BJ) (77 atoms): 293 s on 16 vCPUs (AMD EPYC).", "rev-vdW-DF2 single point of a molecule in our DFT code, with a search for lower electronic states (13 atoms): 37 s on 8 vCPUs (Intel Xeon).", "RPBE single point of a molecule in our DFT code, with a search for lower electronic states (13 atoms): 12 s on 8 vCPUs (AMD EPYC).", "rev-vdW-DF2 single point in our DFT code, with a search for lower electronic states, 2 runs (64 to 77 atoms): 251 to 277 s each on 16 vCPUs (AMD EPYC, AMD EPYC 9R45).", "RPBE single point in our DFT code, with a search for lower electronic states, 2 runs (64 to 77 atoms): 260 to 815 s each on 16 vCPUs (AMD EPYC, Intel Xeon).", "r²SCAN+rVV10 force constants by finite differences in our DFT code, 2 runs (64 to 77 atoms): 198 to 3,293 s each on 16 vCPUs (AMD EPYC).", "r²SCAN+rVV10 force constants by finite differences in our DFT code (13 atoms): 627 s on 8 vCPUs (Intel Xeon)."]}